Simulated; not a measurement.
{"formula": "BiCu2AlSe4", "space_group": "I-42m", "property": "Raman spectrum", "method": {"name": "harmonic modes at Γ, from force constants by displacements in r²SCAN+rVV10, and Born charges and Raman tensors by perturbation theory in r²SCAN, with Placzek's formula for a powder's areas at 532 nm and 300 K, off resonance", "program": "The DFT code, with our own scripts for the modes, their symmetries and their areas", "known_error": "In our tests on 40 insulators, half of 110 measured Raman lines were met within 1.4%, and nine in ten within 7%; the line of largest area was the one that is measured strongest in 8 of 10 crystals (whose spectra we took from memory), and no efficiency was set against a measured one."}, "notes": ["Strongest means of largest area. Widths aren't calculated, and a narrow line may stand taller.", "Only a few kinds of bond are examined in naming a mode's motion, so it may also stretch others.", "Copper's filled 3d levels lie too high in r²SCAN, which often makes the gap far too narrow, so the electrons' response may be several times too large.", "The vibrations are calculated without spin–orbit coupling, which can shift them with such heavy atoms.", "Stability away from Γ wasn't calculated.", "The remaining notes are on the crystal's structure and ground state.", "The ground state's two gaps alone don't show whether spin–orbit coupling has inverted the bands.", "r²SCAN+rVV10 puts Cu's and Ag's filled d levels too high, so such a compound's gap is typically 0.6 to 1.1 eV too narrow, and can close.", "With spin–orbit coupling a gap in r²SCAN+rVV10 is usually too narrow, unless the bands are inverted, so it needn't be nearer the real one than the gap without."], "caution": "Some of these results are doubtful; see the notes after them.", "structure": {"cell": {"a": 5.896, "c": 11.106}, "sites": [["Bi", "2a", 0, 0, 0], ["Cu", "4d", 0, 0.5, 0.25], ["Al", "2b", 0, 0, 0.5], ["Se", "8i", 0.2176, 0.2176, 0.359]], "relaxed_in": "r²SCAN+rVV10", "starting_structure": "a calculated one from the Alexandria database"}, "values": {"lines_allowed_by_symmetry": 14, "strongest_line_cm-1": 170, "strongest_line_percent_of_area": 36, "strongest_line_efficiency_1e-9_per_cm_per_sr": 9200, "total_efficiency_1e-9_per_cm_per_sr": 25000, "lines": [{"frequency_cm-1": 32, "symmetry": "E", "area_percent_of_strongest": null, "kinetic_energy_and_motion": "Se 41%, Bi 30%, Cu 29%"}, {"frequency_cm-1": 51, "symmetry": "B1", "area_percent_of_strongest": "<1", "kinetic_energy_and_motion": "Cu 80%, Se 20%"}, {"frequency_cm-1": 61, "symmetry": "B2", "area_percent_of_strongest": 71, "kinetic_energy_and_motion": "Bi 48%, Se 32%"}, {"frequency_cm-1": 92, "symmetry": "E", "area_percent_of_strongest": 1, "kinetic_energy_and_motion": "Cu 51%, Se 40%"}, {"frequency_cm-1": 129, "symmetry": "B2", "area_percent_of_strongest": "<1", "kinetic_energy_and_motion": "Cu 67%, Se 29%; stretches Cu–Se"}, {"frequency_cm-1": 142, "symmetry": "E", "area_percent_of_strongest": 4, "kinetic_energy_and_motion": "Se 56%, Bi 39%"}, {"frequency_cm-1": 158, "symmetry": "E", "area_percent_of_strongest": 6, "kinetic_energy_and_motion": "Cu 57%, Se 39%; stretches Cu–Se"}, {"frequency_cm-1": 170, "symmetry": "A1", "area_percent_of_strongest": 100, "kinetic_energy_and_motion": "Se 100%"}, {"frequency_cm-1": 176, "symmetry": "B2", "area_percent_of_strongest": 34, "kinetic_energy_and_motion": "Se 78%, Bi 21%"}, {"frequency_cm-1": 180, "symmetry": "B1", "area_percent_of_strongest": 10, "kinetic_energy_and_motion": "Se 80%, Cu 20%; stretches Cu–Se"}, {"frequency_cm-1": 186, "symmetry": "E", "area_percent_of_strongest": 25, "kinetic_energy_and_motion": "Se 59%, Cu 40%; stretches Cu–Se"}, {"frequency_cm-1": 202, "symmetry": "A1", "area_percent_of_strongest": 21, "kinetic_energy_and_motion": "Se 100%"}, {"frequency_cm-1": 329, "symmetry": "E", "area_percent_of_strongest": 1, "kinetic_energy_and_motion": "Al 80%, Se 20%; stretches Al–Se"}, {"frequency_cm-1": 361, "symmetry": "B2", "area_percent_of_strongest": 3, "kinetic_energy_and_motion": "Al 85%; stretches Al–Se"}], "optical_modes_by_where_symmetry_allows_them": {"Raman": "2A1 + 2B1", "Raman and infrared": "4B2 + 6E", "neither Raman nor infrared": "A2"}, "mean_electronic_permittivity": 9.73}, "ground_state": {"method": "r²SCAN+rVV10", "program": "dft", "energy_above_hull_meV_per_atom": 87, "magnetic_order": "none"}, "notes_on_the_results": {"notes": ["Its lines under 50 cm⁻¹ aren't counted among the strongest, in the shares or in the efficiencies. They lie close to the laser's own line, and their areas go nearly as the inverse square of an unsure frequency. As calculated, and in percent of the strongest line above 50 cm⁻¹, the area is under 1 at 32 cm⁻¹.", "The line at 61 cm⁻¹ is 71% as strong as the strongest, so the calculation's error could make them change places.", "In the vibration at 170 cm⁻¹, with the largest move of an atom taken as 0.1 Å, the first-order changes of length include +0.03 Å for Cu–Se (2.43 Å long) and −0.10 Å for Bi–Se (2.83 Å long).", "With a least direct gap of only 0.72 eV in r²SCAN+rVV10, the Raman strengths are rough, and in our test a gap of 1.2 eV gave ZnO the wrong strongest line. They grow fast as a gap narrows, so any error in the gap shows in them, and a laser of 2.33 eV that is near the real gap, or above it, gives other strengths, by resonance.", "Polar modes are given at their transverse frequencies, with only the Raman area that is scattered within about 15 cm⁻¹ of those. Their longitudinal and oblique waves scatter at other frequencies, up to 368 cm⁻¹, and are left out of the lines, the total and the shares."]}, "run_times": {"this_property": ["r²SCAN+rVV10 finite-difference Γ-point phonons with their ground state (8 atoms, 200 k-points): 48 s on 16 vCPUs (AMD EPYC).", "r²SCAN DFPT permittivity and Born charges with their ground state (8 atoms, 200 k-points, further k-points of its own for the field's response): 19 s on 16 vCPUs (AMD EPYC).", "r²SCAN DFPT Raman tensors and χ⁽²⁾ with their ground state (8 atoms, 4×4×4 k-mesh, 7×7×7 k-mesh for the density and further k-points of its own for the field's response): 2.7 min on 16 vCPUs (AMD EPYC).", "Together these used 62 vCPU-minutes."]}}